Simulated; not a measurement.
{"formula": "Cs2NaMnF6", "space_group": "C2/m", "property": "effective masses", "method": {"name": "r²SCAN+U without spin–orbit coupling or phonons, as the bare bands' conductivity masses, averaged over each edge's carriers at 300 K", "program": "The DFT code and BoltzTraP2 26.3.1"}, "notes": ["A carrier's mass is the harmonic mean over directions.", "The distance to the next band is the least at one k-point, among the states within 0.1 eV of the edge.", "A density-of-states mass is that of one band with both spins which would hold as many carriers.", "The moments are held in their order, which a real crystal may have lost at 300 K. Another order, even of nearly the same energy, can halve or double a heavy mass.", "Values are capped at 50 mₑ. A heavier mass is only rough, and the interpolation's noise can make it far too light.", "These masses can depend strongly on the U, and with the same U two codes differed by a quarter in one of our tests. Real carriers in such a crystal may hop as small polarons, which are left out.", "Coordinates of k are in the reciprocal axes of the conventional cell.", "The remaining notes are on the crystal's structure and ground state.", "In our tests on five chlorides and bromides, the gap in r²SCAN with a U was up to 1.5 eV too narrow. We have tested no fluoride, whose gap may be several eV too narrow.", "r²SCAN+U can choose the wrong magnetic order, or give one to a crystal that really has none.", "With a U, an order of the d orbitals can distort a crystal far more than it really does."], "caution": "Some of these results are doubtful; see the notes after them.", "structure": {"cell": {"a": 11.012, "b": 6.161, "c": 10.757, "beta": 109.4}, "sites": [["Cs", "4i", 0.1358, 0, 0.383], ["Cs", "4i", 0.2778, 0, 0.8484], ["Na", "4i", 0.4114, 0, 0.2107], ["Mn", "2a", 0, 0, 0], ["Mn", "2d", 0, 0.5, 0.5], ["F", "4i", 0.1986, 0, 0.112], ["F", "4i", 0.3894, 0, 0.6253], ["F", "8j", 0.032, 0.2166, 0.8921], ["F", "8j", 0.1021, 0.2878, 0.6116]], "relaxed_in": "r²SCAN+U (U = 1.7 eV on Mn)", "starting_structure": "a calculated one from the Materials Project"}, "values": {"electron_mass_mₑ": 22, "electron_masses_by_direction_mₑ": {"along b": 7.3, "at 3° from a": "over 50", "at 3° from the normal to the ab plane": "over 50"}, "electron_density_of_states_mass_mₑ": 11, "effective_density_of_conduction_states_at_300_K_per_cm3": 9.7e+20, "conduction_bottom_at": "zone-boundary point k = (0.5, 0.5, −0.5)", "distance_to_the_next_conduction_band_of_its_spin_eV": 0.14, "distance_to_the_conduction_bottom_of_the_other_spin_eV": 2.09, "hole_mass_mₑ": "over 50", "hole_masses_by_direction_mₑ": {"along a": "over 50", "along b": "over 50", "normal to the ab plane": "over 50"}, "hole_density_of_states_mass_mₑ": 16, "effective_density_of_valence_states_at_300_K_per_cm3": 1.6e+21, "valence_top_at": "Γ", "distance_to_the_next_valence_band_of_its_spin_eV": 0.2, "distance_to_the_valence_top_of_the_other_spin_eV": 2.06}, "ground_state": {"method": "r²SCAN+U", "program": "dft", "energy_above_hull_meV_per_atom": 0, "magnetic_order": "ferromagnetic", "kind_of_order_is_decided_in_this_method": false}, "notes_on_the_results": {"notes": ["Electrons, whose edge lies at the zone-boundary point k = (0.5, 0.5, −0.5): 7.32 mₑ along b, 2600 at 3° from a and 5300 at 3° from the normal to the ab plane, with a harmonic mean of 21.9. Their density-of-states mass, that of one band with both spins which would hold as many carriers as all their valleys do, is 11.4 mₑ. At the edge's own wavevector, the next band of its spin lies 0.18 eV higher. Among the states within 0.1 eV of the edge, that vertical distance falls to about 0.14 eV. The other spin's edge lies about 2.09 eV higher.", "The valence band comes within 0.02 eV of its top at the zone-boundary point k = (0.5, 0.5, −0.5) too.", "Holes, whose edge lies at Γ: 66 mₑ along a, 110 along b and 2400 normal to the ab plane, with a harmonic mean of 120. Their band comes within 0.02 eV of that edge at the zone-boundary point k = (0.5, 0.5, −0.5), where the gap counts as direct. Their density-of-states mass, that of one band with both spins which would hold as many carriers as all their valleys do, is 16.3 mₑ. At the edge's own wavevector, the next band of its spin lies 0.21 eV lower. Among the states within 0.1 eV of the edge, that vertical distance falls to about 0.20 eV. The other spin's edge lies about 2.06 eV lower.", "The gap of these bands, 1.64 eV, is well under HSE06's, 3.48, but HSE06 can overstate the gaps of such compounds, so either may be the nearer.", "The remaining notes are on the crystal's structure and ground state.", "The crystal's relaxation began in space group R-3m with 20 atoms in the primitive cell, and didn't keep that symmetry.", "The magnetic order is undecided, since the lowest states are too close to rank with confidence."], "on_the_method": {"known_error": "We have no test on magnets or on bands as narrow as its electrons' and holes', whose masses depend strongly on the functional and the U, and whose real carriers often hop as small polarons."}}, "run_times": {"this_property": ["r²SCAN+U single point with band energies, 5 runs (20 atoms, 108 k-points, spin-polarised): from 17 s (bands at 2 k-points) to 73 s (bands at 320 k-points) on 16 vCPUs (AMD EPYC), summing to 3.4 min.", "BoltzTraP2, band interpolation and Boltzmann transport (20 atoms, 4 bands, 57 irreducible k-points): 3 s on 4 vCPUs (AMD EPYC).", "Together these used 55 vCPU-minutes."]}}